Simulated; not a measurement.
{"formula": "WO3", "space_group": "P6_3/mcm", "property": "infrared spectrum", "method": {"name": "r²SCAN, from the harmonic vibrations at Γ and the Born charges", "program": "dft", "known_error": "In our tests of r²SCAN on 200 measured infrared and Raman lines of 41 crystals, half of the frequencies were within 1.6% and nine in ten within 7%, soft ones worst, but no intensity was compared with a measurement."}, "notes": ["Only a few kinds of bond are examined in naming a mode's motion, so it may also stretch others.", "The lines are at their harmonic, transverse frequencies, and a negative one is imaginary. Stability away from Γ wasn't calculated. Intensities are areas, averaged over directions and for a mole of the formula as it's written. A relative one has the largest as 100, and is null where symmetry forbids the line. Brackets give the direction of the field that is absorbed. Only the main shares of the kinetic energy are given.", "The values leave out spin–orbit coupling.", "The remaining notes are on the crystal's structure and ground state.", "The gap in r²SCAN is typically 20 to 30% too narrow, by our tests."], "caution": "Some of these results are doubtful; see the notes after them.", "values": {"infrared_active_lines": 11, "strongest_line_cm-1": null, "as_calculated_for_the_unstable_structure": {"strongest_line_cm-1": 691, "its_intensity_km_per_mol": 3464, "total_intensity_km_per_mol": 10471, "highest_polar_longitudinal_frequency_cm-1": 1057, "lines": [{"frequency_cm-1": -146, "symmetry": "A2u (∥ c)", "relative_intensity": 87, "raman_active": false, "kinetic_energy": "O 80%, W 20%", "motion": "stretches W–O"}, {"frequency_cm-1": -73, "symmetry": "E2u", "relative_intensity": null, "raman_active": false, "kinetic_energy": "W 63%, O 37%"}, {"frequency_cm-1": -50, "symmetry": "A1u", "relative_intensity": null, "raman_active": false, "kinetic_energy": "O 100%"}, {"frequency_cm-1": -21, "symmetry": "E2u", "relative_intensity": null, "raman_active": false, "kinetic_energy": "O 63%, W 37%"}, {"frequency_cm-1": 78, "symmetry": "E2g", "relative_intensity": null, "raman_active": true, "kinetic_energy": "W 87%"}, {"frequency_cm-1": 95, "symmetry": "B1u", "relative_intensity": null, "raman_active": false, "kinetic_energy": "W 88%"}, {"frequency_cm-1": 125, "symmetry": "A1g", "relative_intensity": null, "raman_active": true, "kinetic_energy": "W 96%"}, {"frequency_cm-1": 155, "symmetry": "E1u (⊥ c)", "relative_intensity": 2, "raman_active": false, "kinetic_energy": "W 69%, O 31%"}, {"frequency_cm-1": 176, "symmetry": "B2u", "relative_intensity": null, "raman_active": false, "kinetic_energy": "W 66%, O 34%"}, {"frequency_cm-1": 189, "symmetry": "E2g", "relative_intensity": null, "raman_active": true, "kinetic_energy": "W 66%, O 34%"}, {"frequency_cm-1": 214, "symmetry": "E2u", "relative_intensity": null, "raman_active": false, "kinetic_energy": "O 100%"}, {"frequency_cm-1": 215, "symmetry": "A2g", "relative_intensity": null, "raman_active": false, "kinetic_energy": "W 87%"}, {"frequency_cm-1": 223, "symmetry": "E1u (⊥ c)", "relative_intensity": 29, "raman_active": false, "kinetic_energy": "O 93%"}, {"frequency_cm-1": 245, "symmetry": "B2g", "relative_intensity": null, "raman_active": false, "kinetic_energy": "W 62%, O 38%"}, {"frequency_cm-1": 249, "symmetry": "B1u", "relative_intensity": null, "raman_active": false, "kinetic_energy": "O 92%"}, {"frequency_cm-1": 262, "symmetry": "E2g", "relative_intensity": null, "raman_active": true, "kinetic_energy": "O 85%"}, {"frequency_cm-1": 263, "symmetry": "E1g", "relative_intensity": null, "raman_active": true, "kinetic_energy": "W 56%, O 44%"}, {"frequency_cm-1": 298, "symmetry": "E1u (⊥ c)", "relative_intensity": 0, "raman_active": false, "kinetic_energy": "O 96%"}, {"frequency_cm-1": 311, "symmetry": "B2u", "relative_intensity": null, "raman_active": false, "kinetic_energy": "O 77%, W 23%"}, {"frequency_cm-1": 319, "symmetry": "E1u (⊥ c)", "relative_intensity": 4, "raman_active": false, "kinetic_energy": "O 89%"}, {"frequency_cm-1": 323, "symmetry": "A2u (∥ c)", "relative_intensity": 0, "raman_active": false, "kinetic_energy": "O 100%"}, {"frequency_cm-1": 328, "symmetry": "E1g", "relative_intensity": null, "raman_active": true, "kinetic_energy": "O 96%"}, {"frequency_cm-1": 328, "symmetry": "E2u", "relative_intensity": null, "raman_active": false, "kinetic_energy": "O 100%"}, {"frequency_cm-1": 340, "symmetry": "B1g", "relative_intensity": null, "raman_active": false, "kinetic_energy": "O 100%"}, {"frequency_cm-1": 357, "symmetry": "E1g", "relative_intensity": null, "raman_active": true, "kinetic_energy": "O 60%, W 40%"}, {"frequency_cm-1": 358, "symmetry": "A2g", "relative_intensity": null, "raman_active": false, "kinetic_energy": "O 97%"}, {"frequency_cm-1": 382, "symmetry": "B2u", "relative_intensity": null, "raman_active": false, "kinetic_energy": "O 100%"}, {"frequency_cm-1": 394, "symmetry": "E1u (⊥ c)", "relative_intensity": 8, "raman_active": false, "kinetic_energy": "O 82%, W 18%"}, {"frequency_cm-1": 410, "symmetry": "E2g", "relative_intensity": null, "raman_active": true, "kinetic_energy": "O 74%, W 26%"}, {"frequency_cm-1": 418, "symmetry": "B2g", "relative_intensity": null, "raman_active": false, "kinetic_energy": "O 62%, W 38%"}, {"frequency_cm-1": 432, "symmetry": "A1g", "relative_intensity": null, "raman_active": true, "kinetic_energy": "O 99%"}, {"frequency_cm-1": 436, "symmetry": "B1u", "relative_intensity": null, "raman_active": false, "kinetic_energy": "O 99%"}, {"frequency_cm-1": 444, "symmetry": "E2u", "relative_intensity": null, "raman_active": false, "kinetic_energy": "O 100%"}, {"frequency_cm-1": 456, "symmetry": "A1u", "relative_intensity": null, "raman_active": false, "kinetic_energy": "O 100%"}, {"frequency_cm-1": 554, "symmetry": "E2u", "relative_intensity": null, "raman_active": false, "kinetic_energy": "O 100%", "motion": "stretches W–O"}, {"frequency_cm-1": 601, "symmetry": "A2u (∥ c)", "relative_intensity": 61, "raman_active": false, "kinetic_energy": "O 100%", "motion": "stretches W–O"}, {"frequency_cm-1": 690, "symmetry": "E2g", "relative_intensity": null, "raman_active": true, "kinetic_energy": "O 96%", "motion": "stretches W–O"}, {"frequency_cm-1": 691, "symmetry": "E1u (⊥ c)", "relative_intensity": 100, "raman_active": false, "kinetic_energy": "O 96%", "motion": "stretches W–O"}, {"frequency_cm-1": 741, "symmetry": "E1u (⊥ c)", "relative_intensity": 10, "raman_active": false, "kinetic_energy": "O 92%", "motion": "stretches W–O"}, {"frequency_cm-1": 763, "symmetry": "B1u", "relative_intensity": null, "raman_active": false, "kinetic_energy": "O 97%", "motion": "stretches W–O"}, {"frequency_cm-1": 764, "symmetry": "A1g", "relative_intensity": null, "raman_active": true, "kinetic_energy": "O 97%", "motion": "stretches W–O"}, {"frequency_cm-1": 831, "symmetry": "B2u", "relative_intensity": null, "raman_active": false, "kinetic_energy": "O 89%", "motion": "stretches W–O"}, {"frequency_cm-1": 845, "symmetry": "A2g", "relative_intensity": null, "raman_active": false, "kinetic_energy": "O 90%", "motion": "stretches W–O"}, {"frequency_cm-1": 1005, "symmetry": "B1u", "relative_intensity": null, "raman_active": false, "kinetic_energy": "O 100%", "motion": "stretches W–O"}, {"frequency_cm-1": 1013, "symmetry": "E2g", "relative_intensity": null, "raman_active": true, "kinetic_energy": "O 98%", "motion": "stretches W–O"}, {"frequency_cm-1": 1056, "symmetry": "E1u (⊥ c)", "relative_intensity": 0, "raman_active": false, "kinetic_energy": "O 99%", "motion": "stretches W–O"}]}}, "structure": {"cell": {"a": 7.453, "c": 7.498}, "sites": [["W", "6g", 0.464, 0, 0.25], ["O", "6f", 0.5, 0, 0], ["O", "12j", 0.2076, 0.7841, 0.25]], "relaxed_in": "r²SCAN", "starting_structure": "a calculated one from the Materials Project"}, "ground_state": {"method": "r²SCAN", "program": "dft", "energy_above_hull_meV_per_atom": 15, "magnetic_order": "none"}, "notes_on_the_results": {"notes": ["By symmetry, the optical modes are 3A1g + 3E1g + 6E2g, seen in Raman spectra alone; 3A2u + 8E1u, seen in infrared spectra alone; and 2A1u + 3A2g + B1g + 5B1u + 2B2g + 4B2u + 6E2u, seen in neither.", "The second strongest line, at 146i cm⁻¹, is 87% as strong as the strongest, so a small error could make them change places. No line or strength counts as a value, since the structure is unstable.", "The Born charges, as means over directions and each element's atoms, are 9.02 for W and −3.01 for O. A line's dipole needn't follow from the mean Born charges, since their principal values run from 6.02 to 11.11 for W and from −8.35 to −0.87 for O.", "An imaginary frequency means that in r²SCAN the crystal would distort along that vibration. Moving the atoms along the vibration at 146i cm⁻¹ would lower the space group to P6_3cm.", "The remaining notes are on the crystal's structure and ground state.", "The crystal lies 15 meV per atom above another structure of this formula, a measured one (COD 2106293) in space group P-1."]}, "run_times": {"this_property": ["r²SCAN DFPT Γ-point phonons, permittivity and Born charges with their ground state (24 atoms, 4×4×4 k-mesh, further k-points of its own for the field's response): 2.1 min on 16 vCPUs (AMD EPYC)."]}}